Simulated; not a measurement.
{"formula": "Ca8GaAl2", "space_group": "C2/m", "property": "plasma frequency and Fermi velocity", "method": {"name": "r²SCAN", "program": "The DFT code and BoltzTraP2 26.3.1", "known_error": "In our tests on 28 metals, its plasma frequencies missed the measured ones by 13% in the median and were mostly too high, most of all in the magnets Fe and FeSn, at 1.7 and 2.6 times the measured."}, "notes": ["BoltzTraP2 interpolated the bands from 524 irreducible k-points. The sums over the Fermi surface are at 300 K, without spin–orbit coupling. The plasma frequency is Drude's, unscreened. All electrons are taken to have one mean free path λ, which isn't calculated. Correlations that make electrons heavier are left out.", "These are the figures of the magnetic order that is given, and can change much with that order."], "caution": "The crystal's structure or ground state is in some doubt; see the notes after the results.", "values": {"plasma_frequency_eV": 1.77, "rms_fermi_velocity_1e5_m_per_s": 3.68, "resistivity_times_mean_free_path_1e-16_ohm_m2": 61.0, "lowest_plasma_frequency_eV": 1.17, "highest_plasma_frequency_eV": 2.26, "resistivity_times_mean_free_path_along_best_axis_1e-16_ohm_m2": 38.0, "resistivity_times_mean_free_path_along_worst_axis_1e-16_ohm_m2": 135, "spin_polarisation_of_current_percent": 57}, "structure": {"cell": {"a": 18.707, "b": 5.385, "c": 7.418, "beta": 110.46}, "sites": [["Ca", "4i", 0.0979, 0, 0.4384], ["Ca", "4i", 0.1625, 0, 0.9528], ["Ca", "4i", 0.297, 0, 0.7033], ["Ca", "4i", 0.4762, 0, 0.2128], ["Ga", "2a", 0, 0, 0], ["Al", "4i", 0.3217, 0, 0.3055]], "relaxed_in": "r²SCAN", "starting_structure": "a calculated one from the Alexandria database"}, "ground_state": {"method": "r²SCAN", "program": "dft", "energy_above_hull_meV_per_atom": 4, "magnetic_order": "ferromagnetic", "kind_of_order_is_decided_in_this_method": false}, "notes_on_the_results": {"notes": ["The plasma frequency is 2.26 eV at 2° from c, 1.70 along b and 1.17 at 2° from the normal to the bc plane, with a root mean square of 1.77.", "The resistivity times λ is 38.0 × 10⁻¹⁶ Ω m² at 2° from c, 64.7 along b and 135 at 2° from the normal to the bc plane, with a harmonic mean of 61.0.", "The mean plasma frequency is 1.57 eV for the majority spin and 0.82 eV for the minority spin, which add in squares. In these sums the two spins have 0.22 and 0.06 states per eV and atom, with root-mean-square velocities of 3.69 and 3.66 × 10⁵ m/s. With one relaxation time, the current's spin polarisation is 57%, in favour of the majority spin.", "The remaining notes are on the crystal's structure and ground state.", "The magnetic order is undecided, since no order with opposed spins was tried. DFT often gives a metal weak moments that the real one lacks, so this one's may not be real."]}, "run_times": {"this_property": ["r²SCAN single point with band energies, 5 runs (11 atoms, 243 k-points, spin-polarised): from 36 s (bands at 70 k-points) to 80 s (bands at 524 k-points) on 16 vCPUs (AMD EPYC), summing to 5.3 min.", "BoltzTraP2, band interpolation and Boltzmann transport, 3 runs (11 atoms, 12 bands): from 3 s (70 irreducible k-points) to 4 s (524 irreducible k-points) on 4 vCPUs (Intel Xeon), summing to 10 s.", "Together these used 85 vCPU-minutes."]}}